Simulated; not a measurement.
{"formula": "NdVO4", "space_group": "I4_1/amd", "property": "the optical frequencies, with the atoms that move in each", "method": {"name": "lattice dynamics at Γ, starting from the crystal as relaxed in AM05", "program": "VASP 6.6.1", "run_in": "AM05", "as_run": ["VASP calculated the vibrations at Γ from displacements in AM05, for the relaxed crystal."], "in_general": "The harmonic frequencies at the zone centre of the primitive cell are calculated in the ground state's own method and magnetic order, for a metal or an insulator. They leave out the longitudinal shift, anharmonicity and the rest of the zone, so they can't show that a crystal is stable. Against 15 or more crystals' measurements, r²SCAN's and HSE06's highest frequency was typically 2 or 3% off, more if soft. Our DFT code gives the force constants, or VASP the forces on displaced atoms, from which our own scripts take them. The scripts impose the crystal's symmetry and the acoustic sum rule, and find the modes.", "caveats": ["Our PAW files hold the 4f electrons of Nd in the core, as those of a trivalent ion, so its 4f moments and levels are left out unless a method treats that shell by name."]}, "notes": ["VASP calculated the vibrations at Γ from displacements in AM05, for the relaxed crystal."], "values": {"lowest_optical_vibration_at_Γ_in_cm⁻¹": 92, "highest_vibration_at_Γ_without_the_longitudinal_shift_in_cm⁻¹": 879}, "structure": {"origin_choice": 2, "cell": {"a": 7.355, "c": 6.389}, "sites": [["Nd", "4a", 0, 0.75, 0.125], ["V", "4b", 0, 0.25, 0.375], ["O", "16h", 0, 0.0707, 0.2048]], "relaxed_in": "AM05", "starting_structure": "a measured one from the Crystallography Open Database"}, "notes_on_the_results": {"notes": ["Optical vibrations at Γ in cm⁻¹, each with the element that has the largest share of its kinetic energy: 92 (100% O), 115 (×2, 61% Nd), 126 (86% Nd), 155 (×2, 55% O), 158 (100% O), 162 (×2, 37% O), 223 (46% O), 234 (×2, 69% O), 241 (51% O), 260 (×2, 92% O), 263 (100% O), 298 (×2, 81% O), 330 (100% O), 371 (×2, 89% O), 378 (100% O), 439 (69% O), 445 (100% O), 464 (78% O), 777 (×2, 67% O), 801 (61% O), 808 (66% O), 815 (×2, 68% O), 868 (100% O), 879 (100% O). In a polar crystal these are the transverse frequencies.", "Each element's frequency in cm⁻¹, if one of its atoms moved in every primitive cell, all in step, with the other atoms held, as a root mean square over sites and directions: Nd 143, V 507 and O 483. The root mean square of all the frequencies at Γ, with the three acoustic ones as zero, is 449 cm⁻¹."]}, "run_times": {"this_calculation": ["VASP, AM05 forces in one displaced cell for Γ phonons, 8 runs (12 atoms, 5×5×5 k-mesh): 76 s to 3.2 min each on 16 vCPUs, summing to 15 min."]}}